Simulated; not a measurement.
{"formula": "LiNb13O33", "space_group": "C2/m", "property": "surface energy and band edges", "of": {"face": "(2 0 -1)", "terminations": ["O, with LiNb (out of LiNb2) at 0.53 Å, O at 0.80 Å, O at 0.90 Å and NbO at 1.37 Å beneath it as cut", "O, with Nb (out of LiNb2) at 0.54 Å, O at 0.80 Å, O at 0.90 Å and NbO at 1.37 Å beneath it as cut"]}, "method": {"name": "r²SCAN on a slab", "program": "dft"}, "notes": ["The cut isn't flat, but goes round some atoms.", "The cut breaks 13.9 Nb–O (2.07 to 2.38 Å) and 2.8 Li–O (2.50 Å) bonds per nm², for the two new faces together.", "The slab's two sides differ, so its energy and stress are their means, and any pair of numbers is in the order of the terminations.", "The slab is bare and stoichiometric. A learned potential (PET-OMat) chose its cut.", "The remaining notes are on the crystal's structure and ground state.", "The gap in r²SCAN is typically 20 to 30% too narrow, by our tests."], "caution": "Some of these results are doubtful; see the notes after them.", "values": {"mean_surface_energy_J_per_m2": null, "ionisation_energy_eV": null, "electron_affinity_eV": null}, "structure": {"cell": {"a": 22.475, "b": 3.811, "c": 15.458, "beta": 91.85}, "sites": [["Li", "2a", 0, 0, 0], ["Nb", "2d", 0, 0.5, 0.5], ["Nb", "4i", 0.2081, 0, 0.1255], ["Nb", "4i", 0.2754, 0, 0.363], ["Nb", "4i", 0.3448, 0, 0.5957], ["Nb", "4i", 0.3644, 0, 0.0314], ["Nb", "4i", 0.4137, 0, 0.8248], ["Nb", "4i", 0.4295, 0, 0.2714], ["O", "2c", 0, 0, 0.5], ["O", "4i", 0.0709, 0, 0.7467], ["O", "4i", 0.1093, 0, 0.1622], ["O", "4i", 0.152, 0, 0.9969], ["O", "4i", 0.1795, 0, 0.3998], ["O", "4i", 0.2326, 0, 0.2355], ["O", "4i", 0.2493, 0, 0.6375], ["O", "4i", 0.2779, 0, 0.0692], ["O", "4i", 0.3048, 0, 0.4738], ["O", "4i", 0.3188, 0, 0.8892], ["O", "4i", 0.3465, 0, 0.3055], ["O", "4i", 0.3717, 0, 0.7136], ["O", "4i", 0.4006, 0, 0.1341], ["O", "4i", 0.4179, 0, 0.5486], ["O", "4i", 0.4335, 0, 0.9564], ["O", "4i", 0.4652, 0, 0.3801], ["O", "4i", 0.4885, 0, 0.7907]], "relaxed_in": "r²SCAN", "starting_structure": "a calculated one from the Materials Project", "slab": {"atoms": 141, "thickness_A": 27.7, "surface_cell": {"a": 3.81, "b": 18.91, "gamma": 84.2}}}, "ground_state": {"method": "r²SCAN", "program": "dft", "energy_above_hull_meV_per_atom": 22, "magnetic_order": "none"}, "notes_on_the_results": {"notes": ["As cut, the slab has an electric field inside, from a polar cut or from charge that passes between its sides, and it wasn't relaxed. Another termination of this face needn't have one. Such a field tilts a slab's levels, and makes its energy depend on its thickness. So its figures are unreliable, and none is given as a value."], "on_the_method": {"known_error": "None applies, since it gives no value."}}, "run_times": {"this_property": ["The learned potential PET-OMat, first guess at the structure, which DFT may not use (47 atoms): 11 s on 4 vCPUs (Intel Xeon).", "The learned potential PET-OMat, screening and relaxations of candidate slabs, 5 runs: from 3.6 min (at most 128 atoms, 1 face) to 24 min (at most 200 atoms, 6 faces) on 16 vCPUs (AMD EPYC), summing to 56 min.", "r²SCAN single point, 19 runs: from 8 s (47 atoms, 24 k-points) to 18 min (141 atoms, 45 k-points, cell with vacuum) on 16 vCPUs, summing to 64 min.", "r²SCAN single point (47 atoms, 4 k-points, cell with vacuum): 46 s on 4 vCPUs (Intel Xeon).", "r²SCAN relaxation in a fixed cell, 4 runs (cell with vacuum): from 34 s (94 atoms, 6 k-points, 8 steps) to 2.1 min (94 atoms, 10 k-points, 10 steps) on 16 vCPUs, summing to 5.3 min.", "r²SCAN single point with band energies, 3 runs: from 20 s (47 atoms, 20 k-points, bands at 1 k-point) to 2.0 min (188 atoms, 6 k-points, bands at 17 k-points, cell with vacuum) on 16 vCPUs, summing to 3.3 min.", "HSE06 single point with band energies (47 atoms, 20 k-points, bands at 3 k-points): 89 s on 32 vCPUs (Intel Xeon).", "HSE06 single point, 2 runs (4 k-points, cell with vacuum): 50 s (47 atoms) and 3.8 min (94 atoms) on 16 vCPUs (Intel Xeon).", "Together these used 36 vCPU-hours.", "These runs were for 5 cuts of its faces together."]}}